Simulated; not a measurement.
{"formula": "MgBeSi2P4", "space_group": "I-4", "property": "Pockels effect", "method": {"name": "r²SCAN perturbation theory for χ⁽²⁾, the Raman tensors, the Born charges and the vibrations at Γ, in a clamped cell at 0 K and at low optical frequency", "program": "The DFT code, with our own scripts for combining those by Veithen, Gonze and Ghosez's formula", "known_error": "In our tests on ten bulk crystals with gaps over 1.5 eV in r²SCAN, a main entry was typically 16% from the measured one and 0.6 to 1.3 times it, but three or four times off against films of AlN and GaN, and other entries were rougher."}, "notes": ["r is in Voigt's notation, with x, y and z along a, b and c. Symmetry gives the entries that aren't listed, and all change sign in the inverted crystal.", "Each largest value is over all polarisations of the light and directions of the field. The field's sense, which isn't given, is the one that makes r positive, and its parts' signs follow that.", "A field E changes the refractive index n by −n³rE/2.", "The remaining notes are on the crystal's structure and ground state.", "The gap in r²SCAN is typically 20 to 30% too narrow, by our tests."], "values": {"largest_r_pm_per_V": 1.9, "largest_n3r_pm_per_V": 45.5, "largest_n3r_over_the_permittivity_along_the_field_pm_per_V": 4.44, "of_the_largest_r": {"light_polarised": "at θ = 59° from z and φ = −39° from x", "field": "at θ = 48° from z and φ = −40° from x", "electrons_part_pm_per_V": 2.3, "ions_part_pm_per_V": -0.4, "clamped_permittivity_along_the_field": 10.2, "vibrations_that_give_most": [{"frequency_cm-1": 496, "part_pm_per_V": -0.19, "kinetic_energy": "36% on Be, 34% on P and 30% on Si"}, {"frequency_cm-1": 519, "part_pm_per_V": -0.15, "kinetic_energy": "62% on Be, 24% on P and 14% on Si"}]}, "r_pm_per_V": {"r63": 1.72, "r41": 1.54, "r13": -0.37, "r51": -0.3}, "electrons_parts_pm_per_V": {"r63": 2.01, "r41": 1.94, "r13": -0.37, "r51": -0.36}, "ions_parts_pm_per_V": {"r63": -0.29, "r41": -0.4, "r13": 0.0, "r51": 0.06}, "refractive_indices_for_light_polarised": {"across c": 2.87, "along c": 2.919}}, "structure": {"cell": {"a": 5.368, "c": 10.417}, "sites": [["Mg", "2a", 0, 0, 0], ["Be", "2c", 0, 0.5, 0.25], ["Si", "2b", 0, 0, 0.5], ["Si", "2d", 0, 0.5, 0.75], ["P", "8g", 0.2288, 0.2354, 0.3657]], "relaxed_in": "r²SCAN", "starting_structure": "a calculated one from the Open Quantum Materials Database"}, "ground_state": {"method": "r²SCAN", "program": "dft", "energy_above_hull_meV_per_atom": 54, "magnetic_order": "none"}, "notes_on_the_results": {"notes": ["The electrons' response keeps r²SCAN's own gap, which is about 1.6 eV on its k-mesh, though a mesh can miss the band edges. The cell is clamped, as above its acoustic resonances, so the part that a piezoelectric strain adds is left out.", "The product n³r is largest for about the same light and field as r.", "The ratio of n³r to the clamped permittivity along the field is largest for about the same light and field as r."]}, "run_times": {"this_property": ["r²SCAN DFPT Raman tensors and χ⁽²⁾ with their ground state (8 atoms, 5×5×5 k-mesh, 7×7×7 k-mesh for the density and further k-points of its own for the field's response): 76 s on 16 vCPUs (AMD EPYC).", "r²SCAN DFPT Γ-point phonons, permittivity and Born charges with their ground state (8 atoms, 5×5×5 k-mesh, further k-points of its own for the field's response): 52 s on 4 vCPUs (Intel Xeon 6975P-C).", "Together these used 24 vCPU-minutes."]}}